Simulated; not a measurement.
{"formula": "YMg2Ni", "space_group": "Cmcm", "property": "relaxed structure and formation energy", "method": {"name": "r²SCAN", "program": "dft", "known_error": "On alloys and other crystals with few anions or none in our tests, it missed measured formation enthalpies by 0.05 eV per atom and volumes by 1.5% on average. Its competing phases and elements may have used one too. Put on one zero, their energies agreed within 0.13 meV per atom in nine of ten, but about one magnetic run in fifty ended in another state."}, "notes": ["A learned potential took the relaxation's first steps, and DFT finished it. No distortion of lower symmetry was looked for, except any that an order of spins or orbitals brings, so the crystal may be unstable against one.", "The hull is built from a list of measured and predicted phases of these elements, in the same method. Most of those were relaxed by a learned potential and then loosely by DFT, which in a few left the potential's cell as it was.", "In our tests the cohesive energies of 22 transition metals missed by 0.4 eV per atom on average, and a compound carries its elements' errors in proportion.", "The states at the Fermi level are averaged over about 0.1 eV.", "The formation energy is relative to hcp Y (ferromagnetic in r²SCAN, unlike the real metal; the moments lower that metal by about 40 meV per Y atom), hcp Mg and ferromagnetic fcc Ni.", "Our list of phases has no other structure of this formula, so none was compared."], "structure": {"cell": {"a": 4.048, "b": 9.921, "c": 8.233}, "sites": [["Y", "4c", 0, 0.0607, 0.25], ["Mg", "8f", 0, 0.3477, 0.056], ["Ni", "4c", 0, 0.764, 0.25]], "relaxed_in": "r²SCAN", "before_relaxation": {"source": "a calculated one from the Open Quantum Materials Database", "space_group": "Cmcm", "cell": {"a": 4.026, "b": 10.013, "c": 8.261}, "sites": [["Y", "4c", 0, 0.0617, 0.25], ["Mg", "8f", 0, 0.3492, 0.0556], ["Ni", "4c", 0, 0.7642, 0.25]]}}, "values": {"formation_energy_eV_per_atom": -0.21, "energy_above_hull_meV_per_atom": 8, "cohesive_energy_eV_per_atom": 3.26, "band_gap_eV": 0.0, "states_at_fermi_level_per_eV_per_atom": 0.58, "unenhanced_sommerfeld_coefficient_mJ_per_K2_per_mol_of_atoms": 1.37, "density_g_per_cm3": 3.94, "volume_Å3_per_atom": 20.66, "magnetic_order": "none", "dimensions_of_bonding": 3, "is_polar": false, "nearest_neighbours_Å": {"Mg–Ni": 2.71, "Y–Ni": 2.86}, "neighbours": {"Y": "3 Ni (2 at 2.86 and 1 at 2.94 Å) and 10 Mg (2 at 3.26, 4 at 3.33 and 4 at 3.36 Å)", "Mg": "3 Ni (2 at 2.71 and 1 at 2.75 Å), 4 Mg (2 at 2.95, 1 at 3.16 and 1 at 3.19 Å) and 5 Y (1 at 3.26, 2 at 3.33 and 2 at 3.36 Å)", "Ni": "6 Mg (4 at 2.71 and 2 at 2.75 Å) and 3 Y (2 at 2.86 and 1 at 2.94 Å)"}, "lowest_mixture_of_other_formulas": [{"formula": "Y2Mg3Ni2", "space_group": "Cmmm", "share_of_atoms": 0.75, "formation_energy_eV_per_atom": -0.248, "structure_is_by_analogy": true}, {"formula": "YMg5Ni", "space_group": "Cmcm", "share_of_atoms": 0.25, "formation_energy_eV_per_atom": -0.127, "structure_is_by_analogy": true}], "energy_above_that_mixture_meV_per_atom": 8}, "notes_on_the_results": {"notes": ["The relaxed crystal is itself among the listed phases, one built by analogy with a form of LaMg₂Ni.", "No lower state came from starting with parallel or opposed spins."]}, "run_times": {"relaxation_and_ground_state": ["The learned potential PET-OMat, first guess at the structure, which DFT may not use (8 atoms): 10 s on 4 vCPUs (AMD EPYC).", "r²SCAN single point, 8 runs (8 atoms): from 11 s (72 k-points, spin-polarised) to 29 s (240 k-points, spin-polarised, light settings) on 4 vCPUs (AMD EPYC), summing to 2.4 min.", "r²SCAN single point, 4 runs (16 atoms, spin-polarised, light settings): from 13 s (120 k-points) to 24 s (150 k-points) on 16 vCPUs (AMD EPYC), summing to 76 s.", "r²SCAN relaxation (8 atoms, 240 k-points, 6 steps): 10 s on 16 vCPUs (AMD EPYC).", "r²SCAN single point with band energies (8 atoms, 320 k-points, bands at 242 k-points): 12 s on 16 vCPUs (AMD EPYC).", "Together these used 36 vCPU-minutes."]}}